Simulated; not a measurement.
{"formula": "Ba2TiSi2O8", "space_group": "P4bm", "property": "point defect", "of": {"defect": "Si vacancy"}, "method": {"name": "r²SCAN supercell at one k-point, searched from several starting structures in PBEsol, corrected for its size, and set against HSE06's band edges", "program": "VASP 6.6.1, with our DFT code for the band edges and the permittivity, and pydefect 0.10.1 for the correction"}, "notes": ["Charges from +4 to −4 were calculated, in a supercell of 52 atoms whose images lie 10.0 Å apart. There, at one mean-value k-point, away from Γ, VASP relaxed 66 defect structures with PBEsol, and then, with r²SCAN, the best at each charge that the defect held. A relaxation stops, often at its first step in the second functional, once it is predicted to gain under 4 meV more in the first or 8 meV in the second, and that gain is counted. One that runs out of steps may have up to 50 meV left. The size correction (after Kumagai and Oba) uses a static permittivity of 8.1 to 16.4 by axis.", "Only the nearest neighbours are listed, so longer bonds may be left out.", "The remaining notes are on the crystal's structure and ground state.", "In a wide-gap oxide of Ti, V, Nb, Ta, Mo or W, the gap in r²SCAN is typically 0 to 15% below the measured edge of absorption, by our tests."], "caution": "Some of these results are doubtful; see the notes after them.", "structure": {"cell": {"a": 8.552, "c": 5.214}, "sites": [["Ba", "4c", 0.1731, 0.6731, 0], ["Ti", "2a", 0, 0, 0.4596], ["Si", "4c", 0.3719, 0.8719, 0.4831], ["O", "2a", 0, 0, 0.7833], ["O", "2b", 0.5, 0, 0.3673], ["O", "4c", 0.3736, 0.8736, 0.7884], ["O", "8d", 0.0772, 0.2073, 0.3518]], "relaxed_in": "r²SCAN", "starting_structure": "a measured one from the Crystallography Open Database"}, "values": {"stable_charges": null, "transition_levels": null, "formation_energy_with_fermi_level_at_valence_band_top_eV": null, "formation_energy_with_fermi_level_in_mid_gap_eV": null}, "ground_state": {"method": "r²SCAN", "program": "our DFT code", "energy_above_hull_meV_per_atom": 0, "magnetic_order": "none"}, "notes_on_the_results": {"notes": ["The band edges are HSE06's, by our DFT code, 5.8 eV apart. Aligned by the mean electrostatic potential, HSE06's valence-band top lies 0.80 eV below r²SCAN's, and its conduction-band bottom 0.70 eV above r²SCAN's, whose gap is 4.36 eV with the supercell's settings. Unless it is said below, a deep level stays put while those edges move, so its depth changes by that edge's shift.", "The defect's levels aren't settled, since at a charge of −4 the whole cell rearranged. Started from the same rearrangement, the perfect supercell gains nothing that matters in PBEsol, so the rearrangement is the defect's own, and reaches too far for this cell.", "The study goes on without counting those runs of the defect, so none of the numbers below is settled. That leaves no calculated state at a charge of −4, though one there may be stable. It may lie far lower, so any formation energy below may be far too high, and any charge beyond those that were calculated is a guess. As the Fermi level rises through the gap, the defect's charge goes from +3 to +2, then +1, then 0, then −1, then −2, then −3. (+3/+2) lies 0.44 eV above the valence-band top and 5.41 eV below the conduction-band bottom. (+2/+1) lies 1.38 eV above the valence-band top and 4.47 eV below the conduction-band bottom. (+1/0) lies 2.05 eV above the valence-band top and 3.80 eV below the conduction-band bottom. (0/−1) lies 2.10 eV above the valence-band top and 3.75 eV below the conduction-band bottom. (−1/−2) lies 3.12 eV above the valence-band top and 2.72 eV below the conduction-band bottom. (−2/−3) lies 4.61 eV above the valence-band top and 1.23 eV below the conduction-band bottom.", "At a charge of −3, with one unpaired electron and 86% of the atoms' spin on two O, one O atom nearby moves 1.6 Å, and then has 1 Ti at 1.95 Å, 1 O at 2.10 Å and 2 Ba at 2.52 to 2.72 Å, while one other O atom moves 1.3 Å. At a charge of −2, one O atom nearby moves 1.4 Å, and then has 1 O at 1.46 Å, while 2 other O atoms move 0.7 to 1.2 Å. At a charge of −1, with one unpaired electron and 93% of the atoms' spin on two O, one O atom nearby moves 1.3 Å, and then has 1 O at 1.34 Å, while one other O atom moves 0.8 Å. At a charge of 0, one O atom nearby moves 2.5 Å, into the empty site, and then has 1 O at 1.49 Å, while one other O atom moves 1.6 Å, and 3 atoms have between them formed 2 O–O bonds of 1.45 to 1.49 Å. At a charge of +1, with one unpaired electron and 94% of the atoms' spin on three O, one O atom nearby moves 2.5 Å, into the empty site, and then has 1 O at 1.39 Å, while 2 other O atoms move 1.6 to 1.7 Å, and 3 atoms have between them formed 2 O–O bonds of 1.32 to 1.39 Å.", "Formation energy, not settled: 3.90 eV with the Fermi level in mid-gap (0.86 eV at the valence-band top and −2.98 eV at the conduction-band bottom), under the conditions of growth that favour the defect most, with a chemical potential, counted from the element at 0 K, of −7.33 eV for Si, in equilibrium with O₂ gas at 1000 K and 1 bar, solid BaSiO₃ from the Materials Project and solid BaTiO₃ from the Materials Project. Under the conditions that favour it least, it costs 7.12 eV more. Where the energy is below zero, the defect would form until it had moved the Fermi level.", "At a charge of −2 the defect can capture a hole from the valence-band top, which frees 3.12 eV. Its luminescence isn't settled, since its levels aren't, so these numbers are only for information. The atoms then move, by 4.9 amu^½ Å in mass-weighted distance, and give 1.47 eV to phonons, so the emission peaks at 1.65 eV. Of that relaxation, 0.44 eV is the correction for the cell's size, mostly for the ions' polarisation beyond it. The motion and its forces are only those within the cell. By the forces that set off that motion, the phonons' mean energy is 45 meV, and so the Huang–Rhys factor is 32. That makes the band 0.61 eV wide at half its height in the cold, and 0.73 eV at 300 K. The two states' parabolas cross 0.46 eV up, which is the classical barrier to capture without light. Any error in HSE06's gap passes into these energies.", "At a charge of −3 and −4 at least one starting structure didn't settle, or rearranged the whole cell, and is left out. At a charge of −2 or above, the vacancy's holes can bond the anions around it in many ways. So further starting structures brought those anions together, or moved one towards the empty site. The most promising new structures, if any, were also relaxed in r²SCAN, and count where it finds them clearly lower. A still lower one isn't ruled out.", "These further numbers aren't settled. A state at a charge of −4 isn't counted, since the whole cell rearranged. If it is counted, then by r²SCAN's own states, at +4, +3, +2, +1, 0, −1, −2, −3 and −4, (−2/−4) lies 2.06 eV below the conduction-band bottom."], "on_the_method": {"known_error": "This sort of defect wasn't checked systematically, but donors' levels deeper than 0.1 eV were 0.4 eV from measured ones on average, and anion vacancies' 0.6 eV; formation energies were 0.5 eV off for Schottky and Frenkel pairs, nearly all in halides, and a like calculation of neutral oxygen vacancies was 0.8 eV off."}}, "run_times": {"this_property": ["Our DFT code, r²SCAN single point (26 atoms, 24 k-points): 9 s on 4 vCPUs (Intel Xeon 6975P-C).", "Our DFT code, HSE06 single point with band energies (26 atoms, 16 k-points, bands at 5 k-points): 2.0 min on 16 vCPUs (AMD EPYC).", "Our DFT code, r²SCAN single point with band energies (26 atoms, 54 k-points, bands at 4 k-points): 25 s on 4 vCPUs (Intel Xeon 6975P-C).", "Our DFT code, r²SCAN DFPT Γ-point phonons, permittivity and Born charges with their ground state (26 atoms, 24 k-points, further k-points of its own for the field's response): 98 s on 16 vCPUs (AMD EPYC).", "pydefect, finite-size charge corrections, 61 runs: 2 to 3 s each on 4 vCPUs, summing to 2.5 min.", "Its runs, timed or not, include those on the perfect crystal, and any on an element, but not those behind its hull of competing phases."]}}